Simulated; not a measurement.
{"formula": "RbNaZn2P2", "space_group": "P-3m1", "property": "band gap", "method": {"name": "HSE06, without phonons or spin–orbit coupling, but for the values that name the coupling", "program": "dft", "known_error": "In our tests on 150 semiconductors to which it gave 1 to 4 eV, HSE06 missed the measured gap by 0.3 eV on average, and was up to about 1 eV too narrow in ionic ones."}, "structure": {"cell": {"a": 4.046, "c": 9.678}, "sites": [["Rb", "1a", 0, 0, 0], ["Na", "1b", 0, 0, 0.5], ["Zn", "2d", "1/3", "2/3", 0.2854], ["P", "2d", "1/3", "2/3", 0.7206]], "relaxed_in": "r²SCAN", "starting_structure": "a calculated one from the Open Quantum Materials Database"}, "values": {"band_gap_eV": 1.62, "gap_type": "direct", "valence_top_at": "Γ", "conduction_bottom_at": "Γ", "least_direct_gap_eV": 1.62, "band_gap_with_spin_orbit_eV": 1.6}, "ground_state": {"method": "r²SCAN", "program": "dft", "energy_above_hull_meV_per_atom": 0, "band_gap_eV": 1.31, "magnetic_order": "none"}, "notes_on_the_results": {"notes": ["The gap with spin–orbit coupling is HSE06's, less the 0.02 eV that the coupling takes from the gap in r²SCAN on this structure."]}, "run_times": {"this_property": ["HSE06 single point with band energies (6 atoms, 144 k-points, bands at 4 k-points): 14 s on 16 vCPUs (AMD EPYC).", "r²SCAN+SOC single point with band energies (6 atoms, 72 k-points, with a search for the band edges over many further k-points): 7 s on 16 vCPUs (AMD EPYC).", "Together these used 5.6 vCPU-minutes.", "Of these, the runs added for a study of the band edges with spin–orbit coupling (methods run: r²SCAN+SOC) used 1.9 vCPU-minutes.", "A calculation may also rest on runs that weren't added for it."]}}